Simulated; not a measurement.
{"formula": "BaPd3Al5", "space_group": "Cmcm", "property": "relaxed structure and formation energy", "method": {"name": "r²SCAN", "program": "dft", "known_error": "On alloys and other crystals with few anions or none in our tests, it missed measured formation enthalpies by 0.05 eV per atom and volumes by 1.5% on average. Its competing phases and elements may have used any of our builds. Put on one zero, their energies agreed within 0.13 meV per atom in nine of ten, but about one magnetic run in fifty ended in another state."}, "notes": ["A learned potential took the relaxation's first steps, and DFT finished it. No distortion of lower symmetry was looked for, except any that an order of spins or orbitals brings, so the crystal may be unstable against one.", "The hull is built from a list of measured and predicted phases of these elements, in the same method. Most of those were relaxed by a learned potential and then loosely by DFT, which in a few left the potential's cell as it was.", "In our tests the cohesive energies of 22 transition metals missed by 0.4 eV per atom on average, and a compound carries its elements' errors in proportion.", "The states at the Fermi level are averaged over about 0.1 eV.", "A label such as Pd1 counts that element's sites, in the structure's order.", "The formation energy is relative to bcc Ba, fcc Pd (ferromagnetic in r²SCAN, unlike the real metal; the moments lower that metal by about 10 meV per Pd atom) and fcc Al.", "Our list of phases has no other structure of this formula, so none was compared."], "values": {"formation_energy_eV_per_atom": -0.713, "energy_above_hull_meV_per_atom": 22, "cohesive_energy_eV_per_atom": 4.3, "band_gap_eV": 0.0, "states_at_fermi_level_per_eV_per_atom": 0.41, "unenhanced_sommerfeld_coefficient_mJ_per_K2_per_mol_of_atoms": 0.97, "density_g_per_cm3": 5.62, "volume_Å3_per_atom": 19.4, "magnetic_order": "none", "dimensions_of_bonding": 3, "is_polar": false, "nearest_neighbours_Å": {"Pd–Al": 2.46, "Ba–Pd": 3.52}, "neighbours": {"Ba": "7 Pd (2 at 3.52, 4 at 3.54 and 1 at 3.65 Å), 14 Al at 3.67 to 4.00 Å and 2 Ba at 4.19 Å", "Pd1": "6 Al (4 at 2.58 and 2 at 2.68 Å) and 3 Ba (2 at 3.52 and 1 at 3.65 Å) [2 more Al at 3.55 Å]", "Pd2": "7 Al at 2.46 to 2.69 Å, 1 Pd at 2.97 Å and 2 Ba at 3.54 Å", "Al1": "4 Pd at 2.57 Å, 6 Al (2 at 2.69 and 4 at 2.93 Å) and 2 Ba at 3.87 Å [2 more Pd at 3.55 Å]", "Al2": "4 Pd (1 at 2.50, 1 at 2.68 and 2 at 2.69 Å), 5 Al (1 at 2.69, 2 at 2.91 and 2 at 3.02 Å) and 2 Ba at 3.67 Å", "Al3": "4 Pd (1 at 2.46, 2 at 2.58 and 1 at 2.60 Å), 5 Al (1 at 2.60, 2 at 2.93 and 2 at 3.02 Å) and 3 Ba (2 at 3.80 and 1 at 3.82 Å)"}, "lowest_mixture_of_other_formulas": [{"formula": "BaPd2Al5", "space_group": "Immm", "share_of_atoms": 0.444, "formation_energy_eV_per_atom": -0.636, "structure_is_from": "OQMD"}, {"formula": "BaPd2Al3", "space_group": "Cmcm", "share_of_atoms": 0.333, "formation_energy_eV_per_atom": -0.74, "structure_is_from": "OQMD"}, {"formula": "PdAl", "space_group": "P2_13", "share_of_atoms": 0.222, "formation_energy_eV_per_atom": -0.926, "structure_is_from": "the Materials Project"}], "energy_above_that_mixture_meV_per_atom": 22}, "structure": {"cell": {"a": 4.192, "b": 12.956, "c": 12.86}, "sites": [["Ba", "4c", 0, 0.1657, 0.25], ["Pd", "4c", 0, 0.8843, 0.25], ["Pd", "8f", 0, 0.391, 0.5352], ["Al", "4a", 0, 0, 0], ["Al", "8f", 0, 0.1993, 0.5594], ["Al", "8f", 0, 0.4427, 0.1488]], "relaxed_in": "r²SCAN", "before_relaxation": {"source": "a calculated one from the Alexandria database", "space_group": "Cmcm", "cell": {"a": 4.211, "b": 13.063, "c": 12.949}, "sites": [["Ba", "4c", 0, 0.1654, 0.25], ["Pd", "4c", 0, 0.8827, 0.25], ["Pd", "8f", 0, 0.3907, 0.5358], ["Al", "4a", 0, 0, 0], ["Al", "8f", 0, 0.1995, 0.5605], ["Al", "8f", 0, 0.4428, 0.149]]}}, "notes_on_the_results": {"notes": ["No lower state came from starting with parallel or opposed spins."]}, "run_times": {"relaxation_and_ground_state": ["The learned potential PET-MAD, first guess at the structure, which DFT may not use (18 atoms): 11 s on 4 vCPUs (AMD EPYC).", "r²SCAN single point, 2 runs (18 atoms): 17 s (96 k-points, light settings) and 25 s (24 k-points, spin-polarised) on 4 vCPUs (AMD EPYC).", "r²SCAN single point, 10 runs: from 10 s (18 atoms, 96 k-points, spin-polarised, light settings) to 25 s (36 atoms, 48 k-points, spin-polarised, light settings) on 16 vCPUs (AMD EPYC), summing to 2.5 min.", "r²SCAN relaxation, 2 runs (18 atoms): 17 s (108 k-points, 5 steps) and 23 s (288 k-points, 4 steps) on 16 vCPUs (AMD EPYC).", "r²SCAN single point with band energies (18 atoms, 180 k-points, bands at 124 k-points): 19 s on 16 vCPUs (Intel Xeon).", "Together these used 60 vCPU-minutes."]}}